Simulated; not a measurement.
{"formula": "LaNiGe3", "space_group": "Cmmm", "property": "orbital make-up of the electronic states", "method": {"name": "r²SCAN, with Löwdin's projections of the states", "program": "our DFT code", "known_error": "In our tests on 61 crystals, our DFT code and VASP agreed within 0.05 eV on a centre and 1 point on a share nine times in ten, but another choice of orbitals often changes a share by 10 to 60% of itself, and typically moves a centre by 0.1 eV, or by 0.3 for an early metal's d and 0.7 for a metal's p."}, "notes": ["Our DFT code projects the states on free atoms' orbitals, made orthogonal by Löwdin's method, and our own script averages over energy, so counts and shares are approximate.", "A shell's centre is the mean energy of the middle 80% of its filled states, over all its element's atoms, and its marks are the means around their 10% and 90% points. Its count includes its share of the bonds, so a formally empty shell has one too.", "Energies are from the Fermi level, and states are counted down to −12 eV, or −17 for La 5d, Ge 4s and Ge 4p. A shell may have gaps between its marks, so its centre is a mean and needn't be a level. Weight in a distant band can pull a mark far out, and the centre too.", "Densities of states are of both spins, and are converged to about 5%, except beside narrow peaks and in dips. Those at the Fermi level are averaged over about 0.1 eV, so beside a steep edge they take in its tail.", "The rest of the states lies in shells that aren't named, such as most elements' outer s, or in no orbital, as between the atoms. Most metals' empty p shells aren't projected on, so their neighbours' counts and shares take in part of that weight.", "The d shell of La is wide enough to take in part of the neighbours' states, so its weight in the filled states and at the Fermi level can be too high.", "The f shell of La is empty in the free atom, so its count is mixed in from other states, and its weight in the filled states and at the Fermi level depends much on the projection.", "The remaining notes are on the crystal's structure and ground state.", "Another structure of this formula, one from the Materials Project in space group I4mm, lies 7 meV per atom below the crystal."], "structure": {"cell": {"a": 4.175, "b": 21.932, "c": 4.233}, "sites": [["La", "4i", 0, 0.1676, 0], ["Ni", "4j", 0, 0.3928, 0.5], ["Ge", "4i", 0, 0.444, 0], ["Ge", "4j", 0, 0.0561, 0.5], ["Ge", "4j", 0, 0.2842, 0.5]], "relaxed_in": "r²SCAN", "starting_structure": "a calculated one from the Alexandria database"}, "values": {"filled_shells": {"La 5d": {"electrons_per_atom": 2.3, "centre_eV": -2.74, "lower_mark_eV": -8.6, "upper_mark_eV": -0.5}, "La 4f": {"electrons_per_atom": 0.2, "centre_eV": -1.91, "lower_mark_eV": -5.8, "upper_mark_eV": -0.3}, "Ni 3d": {"electrons_per_atom": 8.9, "centre_eV": -2.21, "lower_mark_eV": -3.5, "upper_mark_eV": -1.0}, "Ge 4s": {"electrons_per_atom": 1.4, "centre_eV": -8.73, "lower_mark_eV": -11.0, "upper_mark_eV": -4.6}, "Ge 4p": {"electrons_per_atom": 2.7, "centre_eV": -3.23, "lower_mark_eV": -7.9, "upper_mark_eV": -0.9}}, "states_at_the_fermi_level_per_eV_per_atom": 0.29, "mean_states_per_eV_per_atom_in_ranges_from_the_fermi_level": {"−1.5 to 0 eV": 0.63, "−0.3 to 0 eV": 0.33, "0 to 0.3 eV": 0.25, "0 to 1.5 eV": 0.34}, "shares_at_the_fermi_level_percent": {"Ge 4p": 35, "La 5d": 29, "Ni 3d": 25, "Ge 4s": 4, "La 4f": 4, "the rest": 3}, "states_at_the_fermi_level_per_eV_per_atom_of_its_element": {"La 5d": 0.42, "La 4f": 0.061, "Ni 3d": 0.36, "Ge 4s": 0.02, "Ge 4p": 0.17}}, "ground_state": {"method": "r²SCAN", "program": "our DFT code", "energy_above_hull_meV_per_atom": 19, "magnetic_order": "none"}, "notes_on_the_results": {"notes": ["Within 1.5 eV of the Fermi level the density of states, per eV and atom and averaged over about 0.1 eV, is highest (1.08) at −1.45 eV. Within 1.5 eV of the Fermi level it is lowest (0.24) at +0.20 eV."]}, "run_times": {"this_property": ["Our DFT code, r²SCAN single point with density of states (10 atoms, 9×9×9 k-mesh, 16×16×16 k-mesh for the density of states): 46 s on 16 vCPUs (AMD EPYC)."]}}